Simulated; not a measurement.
{"formula": "IrAl", "space_group": "Pm-3m", "property": "relaxed structure and formation energy", "method": {"name": "r²SCAN", "program": "our DFT code", "known_error": "On alloys and other crystals with few anions or none in our tests, it missed measured formation enthalpies by 0.05 eV per atom and volumes by 1.5% on average."}, "notes": ["A learned potential took the relaxation's first steps, and DFT finished it. No distortion of lower symmetry was looked for, except any that an order of spins or orbitals brings, so the crystal may be unstable against one.", "The values with spin–orbit coupling rest on a further run, with no atom moved. All the others leave it out. In our tests on six compounds, our DFT code and VASP differed by 0.01 eV per atom on average in the coupling's effect on the formation energy.", "The hull is built from a list of measured and predicted phases of these elements, in the same method. Most of those were relaxed by a learned potential and then loosely by DFT, which in a few left the potential's cell as it was.", "In our tests the cohesive energies of 22 transition metals missed by 0.4 eV per atom on average, and a compound carries its elements' errors in proportion.", "The states at the Fermi level are averaged over about 0.1 eV.", "The formation energy is relative to fcc Ir and fcc Al.", "Our list of phases has no other structure of this formula, so none was compared."], "values": {"formation_energy_eV_per_atom": -1.037, "energy_above_hull_meV_per_atom": 0, "cohesive_energy_eV_per_atom": 6.4, "band_gap_eV": 0.0, "states_at_fermi_level_per_eV_per_atom": 0.18, "unenhanced_sommerfeld_coefficient_mJ_per_K2_per_mol_of_atoms": 0.43, "density_g_per_cm3": 13.58, "volume_Å3_per_atom": 13.4, "magnetic_order": "none", "formation_energy_with_spin_orbit_eV_per_atom": -1.01, "band_gap_with_spin_orbit_eV": 0.0, "states_at_fermi_level_with_spin_orbit_per_eV_per_atom": 0.18, "dimensions_of_bonding": 3, "is_polar": false, "nearest_neighbours_Å": {"Ir–Al": 2.59}, "neighbours": {"Ir": "8 Al at 2.59 Å and 6 Ir at 2.99 Å", "Al": "8 Ir at 2.59 Å and 6 Al at 2.99 Å"}, "lowest_mixture_of_other_formulas": [{"formula": "Ir5Al6", "space_group": "Immm", "share_of_atoms": 0.892, "formation_energy_eV_per_atom": -0.987, "structure_is_from": "Alexandria"}, {"formula": "Ir7Al", "space_group": "Fm-3m", "share_of_atoms": 0.108, "formation_energy_eV_per_atom": -0.248, "structure_is_from": "Alexandria"}], "energy_above_that_mixture_meV_per_atom": -130}, "measured": ["The measured enthalpy of formation is −0.961 ± 0.018 eV per atom, by direct synthesis calorimetry, taken here to be of the form with space group Pm-3m (Jung and Kleppa, Metallurgical Transactions B, 1992).", "The measured melting point is 2393 K (Axler et al., Journal of the Less-Common Metals, 1989).", "A measured enthalpy of formation is usually for about 298 K, and from the elements in their standard states. It includes zero-point motion and the heat that the compound and its elements take up from 0 K, which a calculated formation energy leaves out.", "Measured: density 13.709 g/cm³ (X-ray).", "Measured: formation enthalpy -185.5 kJ/mol, or -0.9613 eV/atom (powder, direct synthesis calorimetry).", "Measured: formation enthalpy -185 kJ/mol (give or take 0.018, by direct synthesis calorimetry)."], "structure": {"cell": {"a": 2.993}, "sites": [["Ir", "1a", 0, 0, 0], ["Al", "1b", 0.5, 0.5, 0.5]], "relaxed_in": "r²SCAN", "before_relaxation": {"source": "a calculated one from the Materials Project", "space_group": "Pm-3m", "cell": {"a": 2.995}, "sites": [["Ir", "1a", 0, 0, 0], ["Al", "1b", 0.5, 0.5, 0.5]]}}, "notes_on_the_results": {"notes": ["The relaxed crystal is itself among the listed phases, one from the Materials Project, and the Materials Project or the COD lists a sample in its space group.", "No lower state came from starting with parallel spins.", "Its electrons could fill whole bands, but these overlap the next by at least 1.97 eV."]}, "run_times": {"relaxation_and_ground_state": ["Our DFT code, r²SCAN single point, 4 runs (2 atoms): from 1 s (2,048 k-points, light settings) to 6 s (2,048 k-points, spin-polarised, light settings) on 4 vCPUs, summing to 14 s.", "Our DFT code, r²SCAN relaxation, 2 runs (2 atoms, 4 steps): 6 s (3,456 k-points) and 6 s (8,788 k-points) on 4 vCPUs (AMD EPYC).", "Our DFT code, r²SCAN single point with band energies (2 atoms, 1,458 k-points, bands at 288 k-points): 2 s on 4 vCPUs (AMD EPYC).", "Our DFT code, r²SCAN single point with density of states (2 atoms, 5,324 k-points): 3 s on 4 vCPUs (AMD EPYC).", "Our DFT code, r²SCAN+SOC single point with density of states (2 atoms, 5,324 k-points): 12 s on 4 vCPUs (AMD EPYC).", "Together these used 2.9 vCPU-minutes."]}}